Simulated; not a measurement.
{"title": "Selective deposition: a molecule's loss from a full layer of AcOH [acetic acid] on amorphous Ta₂O₅ with 4.7 OH per nm², by heat", "notation": "A star marks what is bound to the surface. Where an atom or a bond is called the face's, it may be the layer's.", "scope": "Only a few sorts of loss were searched, and “the by-product” is whatever leaves the layer. The molecule's going back as it came isn't among them. A step that takes a proton of the face's was tried only for a molecule with one nearby. No other isomer of what leaves was searched.", "series": [{"series": "Selective deposition: a molecule's loss from a layer of AcOH [acetic acid] on each surface, by heat", "what_changes": "the surface"}, {"series": "Selective deposition: a molecule's loss from a layer of each inhibitor on amorphous Ta₂O₅ with 4.7 OH per nm², by heat", "what_changes": "the inhibitor"}], "method": {"slab": "The slab was cut from a glass that the learned potential PET-MAD-S 1.6 quenched from the melt, and that r²SCAN+rVV10 relaxed to zero stress. Its lower part is held, and carries three split water molecules. That potential placed the water, and annealed the slab, and r²SCAN+rVV10 then chose among several forms. It carries a layer of C₂H₃O₂ from AcOH, held by O–Ta bonds, in place of some of the face's OH (AcOH + OH* → C₂H₃O₂* + H₂O), with 5 in the cell, or 3.9 per nm². Learned potentials proposed that packing, and it's full by our own criterion. For each sort of loss up to three molecules were tried, from the half that the potential finds better held (or the nearest pairs, for a disulfide), and the easiest is given. A weaker one may go sooner, and the last ones later. For this record DFT relaxed all but the 49 held atoms of the slab's 127 (Ta₂₄C₁₀H₂₂O₇₁), in a periodic cell of 11.13 by 11.42 Å at 92° (1.27 nm²) that is 30 Å high.", "dft": "Plane-wave PAW DFT, with a cutoff of 540 eV (around which the plane waves fade out), the Γ point alone, Gaussian smearing of 0.01 eV and a dipole correction. Each gas is one molecule in a box, at the same cutoff. Structures were converged on r²SCAN+rVV10's own forces, to 0.03 eV/Å unless a doubt says otherwise, by our optimiser, in which a learned potential only chooses the next point. Each energy is then a single point with a search for lower electronic states, magnetic ones included. The values in HSE06-D3(BJ), optB88-vdW, rev-vdW-DF2 and ωB97M-V are such single points on r²SCAN+rVV10's structures, and not those methods' own minima or saddles.", "search_for_reactions": "The sorts of reaction were chosen by rule, from the molecule's groups and the face's sites. Each was searched with the potential PET-MAD (PET-MAD-S 1.6, learned from r²SCAN without spin), with D3(BJ) added, from many conformers at a few sites of each kind, by climbing from half-made bonds and by driving them. DFT followed the likeliest paths of the likeliest sorts, going by their tops and by how firmly their products are held. A product is its own path's, and a lower one may lie at another site. A saddle has a negative curvature in DFT, and was followed down on both sides. No barrier was searched for between the layer and a path's own start. A lower path, or another reaction altogether, may exist.", "warnings": "The optimiser's points go through the program's interface for dynamics, which can warn of a trajectory's energy whenever the search jumps to an unrelated structure. A real change of electronic state at a given structure shows against its single point, and is then listed as a doubt.", "states": "All of these are r²SCAN+rVV10's, unless a key names another method. An atom's number is its place in the cell, and a bonded neighbour is any atom within about 1.3 times the sum of the covalent radii, which at a saddle can be a mere contact. Energies count from the surface before the step, with any arriving gas far away. An imaginary wavenumber is from DFT's curvature along a direction that the optimiser's model gave, so its size is a lower limit. A slab's gap and edges are those of the whole thin slab at its k-points, surface states and underside included, so they aren't the material's own. Where a molecule has no bound empty level, its LUMO is a state of its box. The dipole is the whole cell's, and is positive where its positive end is on top. Positions are those of the molecule and the atoms that hold it, with the vacuum along +z."}, "known_errors": ["This method's transition states missed our check against measurements: r²SCAN+rVV10 put 18 of 19, mostly of small molecules on silicon and metals, lower against the gas than experiments do, and was off by 0.38 eV on average (76% of their mean size, or 3.7 decades in a rate at 250 °C), and rev-vdW-DF2 by 0.30 eV (59%). A second check judged r²SCAN+rVV10's mean errors by pass marks that we fixed beforehand. Its measurements are mostly of small molecules, and its desorptions mostly of weakly bound ones, near 200 K. The 55 free-energy barriers to desorption from metals were 22% off, mostly too high, which passes, but is no better than guessing one value for all (rev-vdW-DF2 was 30% off, mostly too low, and misses). Without Au and Ag r²SCAN+rVV10's error is 32%, which would miss. The 31 on bare oxides and graphite were 18% off, which passes (rev-vdW-DF2 was 29% off, and misses). The 20 prefactors of desorption were 1.5 decades off, mostly too high, which only just passes, but is no better than guessing one value for all. The 16 free-energy barriers to a first reaction on metals were 26% off, mostly too low, which misses (rev-vdW-DF2 was 26% off, mostly too low, and misses). The 14 free-energy barriers to a layer's decomposition on metals were 51% off, mostly too high, which misses, and is no better than guessing one value for all (rev-vdW-DF2 was 50% off, and misses). The worst was four times too high, in a perfect layer that left its fragments no free site, and 3 more layers gave no value. The 10 chances that a precursor reacts at a collision were 4.2 decades off, too high in 8, which misses, and is no better than guessing one value for all (rev-vdW-DF2 was 4.0 decades off, too high in 8, and misses). About half of those references are our estimates from the dose that saturates a face, whereas the calculation is for its best site. The 12 chances that H₂ or CH₄ reacts at a collision with a metal were 1.6 decades off, too high in 12, which passes (rev-vdW-DF2 was 1.0 decades off, too high in 10, and passes). The 43 full layers' densities were 27% off, which misses. On metals the outcome was right for 42 of 43 molecules that react on heating, and 18 of 27 that leave whole, which misses. Another 5 of its slowest cases hadn't ended. No rate was checked for a precursor of Mo, Ru or Hf, on a native oxide, or for any precursor on a layer.", "Outside the rates, energies are electronic ones, extrapolated to no smearing, with no zero-point, thermal or entropy terms and no spin–orbit coupling. They hold for this slab and coverage, and the slab's size wasn't varied for this case.", "The layer is one small, perfect patch, and its neighbours' rearranging adds noise to every energy. A molecule beside a gap, a step or an earlier loss may go much sooner. One that has made further bonds to the face or to its neighbours, which this layer leaves out, may go much later.", "These are calculated steps on ideal slabs, and no forecast of whether or where a film grows, even where the methods agree. A rule that we built on such steps called 22 of 50 published cases of selective deposition rightly (44%), where always saying “no selectivity” gets 25.", "The Ta₂O₅ slab isn't in its lowest form. The values here count from the slab as it was prepared, unless they say otherwise."], "doubts": ["This is one patch of 1.3 nm² of one glass, whose sites differ from each other and from other patches'.", "Some of these results are doubtful; see the notes after them."], "reactions": [{"sort": "desorption of a molecule that has taken a proton back", "equation": "AcOH* → AcOH", "reacting_bonds": {"where_the_path's_search_began": "from its site, for the third molecule that was tried", "bonds_to_break": ["O110–Ta81"]}, "outcome": "One saddle was found on the path.", "doubts": ["Some of these results are doubtful; see the notes after them."], "values": [{"quantity": "energy of the highest saddle, from the surface before it", "eV": {"r²SCAN+rVV10": 0.82, "HSE06-D3(BJ)": 0.77, "optB88-vdW": 0.72, "rev-vdW-DF2": 0.75, "ωB97M-V": 0.75}, "agreement": "The slab's 5 methods with dispersion agree on the sign, and span 0.10 eV, or 12% of r²SCAN+rVV10's value."}, {"quantity": "reaction energy with all the products on the surface, from the surface before it", "eV": {"r²SCAN+rVV10": 0.25, "HSE06-D3(BJ)": 0.27, "optB88-vdW": 0.24, "rev-vdW-DF2": 0.27, "ωB97M-V": 0.13}, "agreement": "The slab's 5 methods with dispersion agree on the sign, and span 0.14 eV, or 56% of r²SCAN+rVV10's value."}, {"quantity": "reaction energy with the by-product in the gas, from the surface before it", "eV": {"r²SCAN+rVV10": 1.08, "HSE06-D3(BJ)": 1.09, "optB88-vdW": 1.15, "rev-vdW-DF2": 0.96, "ωB97M-V": 1.03}, "agreement": "The slab's 5 methods with dispersion agree on the sign, and span 0.19 eV, or 18% of r²SCAN+rVV10's value."}, {"quantity": "desorption energy of the by-product, which includes the surface's relaxation afterwards, with no barrier searched for", "eV": {"r²SCAN+rVV10": 0.83, "HSE06-D3(BJ)": 0.82, "optB88-vdW": 0.91, "rev-vdW-DF2": 0.69, "ωB97M-V": 0.89}, "agreement": "The slab's 5 methods with dispersion agree on the sign, and span 0.22 eV, or 27% of r²SCAN+rVV10's value."}], "states": [{"state": "the path's start", "is": "a minimum", "energy_eV": 0.0, "lengths_Å": {"O110–Ta81": 2.15}}, {"state": "the saddle", "is": "a saddle", "energy_eV": 0.82, "lengths_Å": {"O110–Ta81": 3.55}, "imaginary_wavenumber_per_cm": 28, "bonded_neighbours_Å": {"Ta81": "O73 1.84, O70 1.86, O79 1.92, O82 1.97, O64 2.11", "O110": "C108 1.22"}, "bader_charges_e": {"Ta81": 3.0, "O110": -1.25}, "gap_eV": {"r²SCAN+rVV10": 3.06, "HSE06-D3(BJ)": 4.29}, "dipole_e_Å": 0.41}, {"state": "the path's end", "is": "a minimum", "energy_eV": 0.25, "lengths_Å": {"O110–Ta81": 5.42}, "bonded_neighbours_Å": {"Ta81": "O70 1.86, O73 1.90, O79 1.97, O82 1.99, O64 2.12, O95 2.12", "O110": "C108 1.21"}, "bader_charges_e": {"Ta81": 3.06, "O110": -1.26}, "gap_eV": {"r²SCAN+rVV10": 3.51, "HSE06-D3(BJ)": 4.75}, "dipole_e_Å": 0.55, "other_bonds_since_the_reactants": "Ta81–O95 formed"}, {"state": "the surface after the step", "is": "a minimum", "bonded_neighbours_Å": {"Ta81": "O70 1.86, O73 1.91, O79 1.97, O82 1.99, O64 2.12, O95 2.12"}, "bader_charges_e": {"Ta81": 3.06}, "gap_eV": {"r²SCAN+rVV10": 3.81, "HSE06-D3(BJ)": 4.9}, "band_edges_from_the_vacuum_eV": {"r²SCAN+rVV10": {"highest_filled": -6.1, "lowest_empty": -2.3}, "HSE06-D3(BJ)": {"highest_filled": -6.85, "lowest_empty": -1.95}}, "dipole_e_Å": 0.8, "other_bonds_since_the_reactants": "Ta81–O95 formed"}, {"state": "the leaving gas", "is": "a molecule of C₂H₄O₂", "bonded_neighbours_Å": {"O110": "C108 1.20"}, "bader_charges_e": {"O110": -1.23}, "homo_lumo_gap_eV": {"r²SCAN+rVV10": 6.05, "HSE06-D3(BJ)": 7.24}}], "positions_Å": {"the saddle": "O64 5.63 7.08 15.33; O70 2.98 10.00 14.90; O73 4.97 8.98 13.35; O79 3.00 7.22 14.55; Ta81 4.23 8.62 14.99; O82 5.28 9.66 16.30; H92 1.61 7.56 17.31; C107 0.12 10.36 16.87; C108 1.18 9.41 17.34; O109 0.81 8.14 17.22; O110 2.28 9.74 17.74; H111 0.16 11.30 17.42; H112 -0.87 9.91 16.93; H113 0.33 10.59 15.82", "the surface after the step": "O64 5.67 7.10 15.28; O70 2.95 9.99 14.96; O73 4.95 9.02 13.37; O79 3.10 7.23 14.10; Ta81 4.16 8.58 15.05; O82 5.28 9.69 16.28; O95 3.33 7.45 16.64"}, "notes_on_the_results": {"doubts": ["Its top has no imaginary vibration among the atoms that were moved, so it's very flat, or needs more of the face to move.", "At the saddle none of the step's own bonds is clearly forming or breaking: each is either well beyond a bond's length or little changed by the unstable mode, in which O95 moves most. So it's either a very loose saddle or that of another motion on the way, such as a group's turning. Values that rest on it are this path's, and a better path may lie lower."]}}], "rates": {"about": "Rates are by transition-state theory, from each named method's energies on r²SCAN+rVV10's structures, with a value for each temperature. The spread is the range of the methods' logarithms. rev-vdW-DF2 and optB88-vdW are close kin, so their agreement shows little. Gases are ideal, with their translation, rigid rotation, symmetry number and spin. Calculated vibrations are r²SCAN+rVV10's harmonic ones, of the whole molecule and of the surface's light atoms that it engages. A small imaginary one counts as real, and any under 50 cm⁻¹ is raised to that. Estimated vibrations come from a rule of ours, which turns a gas's rigid motions into soft vibrations and is fitted to calculated ones, so their prefactors are only typical ones. On 919 calculated states, most of them outside that fit, it misses the free energy's thermal part by 12% on average (about 13-fold in a rate at 280 °C), and by far more with bulky ligands, so it's shifted to match a like calculated state where there is one. Every site is taken to cover 0.2 nm², to match the calculated one, to ignore its neighbours and to trap each molecule that strikes it while it's empty. Desorption follows from that by detailed balance. “At once” marks a constant over kT/h, about 10¹³ s⁻¹, where this theory fails and no spread is given. A reaction's rate is how fast an unreacted site is converted for good, if that were its only reaction. A layer's group that leaves as a molecule counts as lost only once it's in the gas. Tunnelling, other conformers and a weakly bound molecule's free gliding are left out, so the spread isn't the whole error. These are single steps on an ideal face, and not rates of growth.", "celsius": [150, 250, 350, 450], "reactions": [{"equation": "AcOH* → AcOH", "vibrations": "calculated and estimated", "over_its_transition_state": {"log10_prefactor_per_second_at_250_C": 13.5, "arrhenius_activation_energy_eV_at_250_C": {"r²SCAN+rVV10": 0.92, "rev-vdW-DF2": 0.85, "optB88-vdW": 0.82, "HSE06-D3(BJ)": 0.87, "ωB97M-V": 0.85}, "log10_rate_constant_per_second": {"r²SCAN+rVV10": [2.5, 4.6, 6.0, 7.1], "rev-vdW-DF2": [3.4, 5.3, 6.6, 7.6], "optB88-vdW": [3.7, 5.6, 6.8, 7.8], "HSE06-D3(BJ)": [3.1, 5.1, 6.5, 7.4], "ωB97M-V": [3.4, 5.3, 6.6, 7.6], "spread": [1.2, 1.0, 0.8, 0.7]}}, "log10_reverse_rate_constant_per_second": {"r²SCAN+rVV10": [4.2, 5.5, 6.4, 7.1], "rev-vdW-DF2": [5.3, 6.4, 7.1, 7.7], "optB88-vdW": [5.2, 6.3, 7.1, 7.7], "HSE06-D3(BJ)": [5.0, 6.2, 7.0, 7.6], "ωB97M-V": [3.6, 5.1, 6.0, 6.8], "spread": [1.7, 1.3, 1.1, 0.9]}, "desorption_of_its_by_product": {"log10_prefactor_per_second_at_250_C": 16.7, "arrhenius_activation_energy_eV_at_250_C": {"r²SCAN+rVV10": 0.72, "rev-vdW-DF2": 0.58, "optB88-vdW": 0.8, "HSE06-D3(BJ)": 0.71, "ωB97M-V": 0.78}, "log10_rate_constant_per_second": {"r²SCAN+rVV10": [8.1, 9.8, 10.9, 11.6], "rev-vdW-DF2": [9.7, 11.1, 12.0, 12.6], "optB88-vdW": [7.2, 9.0, 10.2, 11.1], "HSE06-D3(BJ)": [8.3, 9.9, 11.0, 11.7], "ωB97M-V": [7.4, 9.2, 10.4, 11.2], "spread": [2.5, 2.1, 1.8, 1.5]}}, "log10_rate_per_site_per_second": {"r²SCAN+rVV10": [2.5, 4.6, 6.0, 7.1], "rev-vdW-DF2": [3.4, 5.3, 6.6, 7.6], "optB88-vdW": [3.7, 5.6, 6.8, 7.8], "HSE06-D3(BJ)": [3.1, 5.1, 6.5, 7.4], "ωB97M-V": [3.4, 5.3, 6.6, 7.6], "spread": [1.2, 1.0, 0.8, 0.7]}}]}, "notes_on_the_results": {"doubts": ["The step AcOH* → AcOH uses up a cell's 1 remaining acidic H, so by itself it can take at most 1 of its 5 molecules, and only thins the layer.", "The layer is crowded, in that its weakest molecule gains up to 0.5 eV less than a lone one in r²SCAN+rVV10. Any one molecule's loss can relieve that, so a fast loss may only thin the layer."]}, "run_times": ["r²SCAN+rVV10 relaxation, with the learned potential PET-MAD choosing the steps, 2 runs (119 to 127 atoms): 76 to 106 s each on 16 vCPUs (AMD EPYC, Intel Xeon).", "r²SCAN+rVV10 single point, with a search for lower electronic states, 6 runs (119 to 127 atoms): 104 to 234 s each on 16 vCPUs (AMD EPYC, Intel Xeon).", "search for the step's paths with the learned potential PET-MAD and D3(BJ) (127 atoms): 2,954 s on 32 vCPUs (AMD EPYC).", "r²SCAN+rVV10 search for saddles and their ends in the DFT code, with the learned potential PET-MAD choosing the steps (127 atoms): 1,460 s on 16 vCPUs (Intel Xeon).", "r²SCAN+rVV10 relaxation of a molecule in the DFT code, with the learned potential PET-MAD choosing the steps (8 atoms): 35 s on 8 vCPUs (Intel Xeon).", "r²SCAN+rVV10 single point of a molecule in the DFT code, with a search for lower electronic states (8 atoms): 29 s on 8 vCPUs (Intel Xeon).", "rev-vdW-DF2 single point of a molecule in the DFT code, with a search for lower electronic states (8 atoms): 27 s on 8 vCPUs (Intel Xeon).", "optB88-vdW single point of a molecule in the DFT code, with a search for lower electronic states (8 atoms): 28 s on 8 vCPUs (Intel Xeon).", "HSE06-D3(BJ) single point of a molecule in the DFT code, with a search for lower electronic states (8 atoms): 33 s on 8 vCPUs (Intel Xeon).", "ωB97M-V single point of a molecule in the DFT code, with a search for lower electronic states (8 atoms): 90 s on 8 vCPUs (Intel Xeon).", "rev-vdW-DF2 single point, with a search for lower electronic states (127 atoms): 208 s on 16 vCPUs (Intel Xeon).", "optB88-vdW single point, with a search for lower electronic states (127 atoms): 124 s on 16 vCPUs (Intel Xeon).", "HSE06-D3(BJ) single point, with a search for lower electronic states (127 atoms): 589 s on 16 vCPUs (AMD EPYC).", "ωB97M-V single point, with a search for lower electronic states (127 atoms): 6,079 s on 16 vCPUs (Intel Xeon).", "rev-vdW-DF2 single points on 3 structures in the DFT code, with a search for lower electronic states (127 atoms): 159 s on 16 vCPUs (AMD EPYC).", "optB88-vdW single points on 3 structures in the DFT code, with a search for lower electronic states (127 atoms): 587 s on 16 vCPUs (Intel Xeon).", "HSE06-D3(BJ) single points on 3 structures in the DFT code, with a search for lower electronic states (127 atoms): 1,285 s on 16 vCPUs (AMD EPYC).", "ωB97M-V single points on 3 structures in the DFT code, with a search for lower electronic states (127 atoms): 9,642 s on 16 vCPUs (Intel Xeon).", "r²SCAN+rVV10 force constants by finite differences in the DFT code, 4 runs (127 atoms): 551 to 2,276 s each on 16 vCPUs (AMD EPYC, Intel Xeon).", "r²SCAN+rVV10 force constants by finite differences in the DFT code (8 atoms): 463 s on 8 vCPUs (Intel Xeon)."]}